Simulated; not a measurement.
{"formula": "SiP2O7", "space_group": "P2_1/c", "property": "elastic stiffness", "method": {"name": "r²SCAN, from the stresses under strains of about 1% with the atoms relaxed, at 0 K", "program": "dft", "known_error": "In our tests of r²SCAN on semiconductors and insulators without moments, the bulk modulus was typically 6% from the measured one (167 crystals), and the shear modulus 4%, mostly too high (57)."}, "notes": ["The constants are the independent ones, in Voigt's notation, with x along a and y in the plane of a and b.", "The first three moduli are a polycrystal's, as Hill's means of Reuss's and Voigt's bounds, and they give the sound speeds and the Debye temperature. The hydrostatic bulk modulus is a single crystal's, in the limit of zero pressure. The minimum conductivity is Cahill's estimate of what vibrations alone would carry in the same solid fully disordered, at high temperature, and isn't the crystal's.", "An elastically stable crystal can still have unstable vibrations.", "The remaining notes are on the crystal's structure and ground state.", "The gap in r²SCAN is typically 20 to 30% too narrow, by our tests."], "caution": "The crystal's structure or ground state is in some doubt; see the notes after the results.", "structure": {"cell": {"a": 4.307, "b": 7.156, "c": 6.294, "beta": 103.78}, "sites": [["Si", "2a", 0, 0, 0], ["P", "4e", 0.3871, 0.1117, 0.6833], ["O", "2d", 0.5, 0, 0.5], ["O", "4e", 0.1495, 0.5107, 0.2626], ["O", "4e", 0.2359, 0.207, 0.0913], ["O", "4e", 0.3102, 0.6433, 0.639]], "relaxed_in": "r²SCAN", "starting_structure": "a calculated one from the Materials Project"}, "values": {"bulk_modulus_GPa": 188, "shear_modulus_GPa": 123, "young_modulus_GPa": 302, "poisson_ratio": 0.23, "elastically_stable": true, "elastic_constants_GPa": {"C11": 404, "C12": 100, "C13": 135, "C22": 332, "C23": 107, "C33": 299, "C44": 115, "C55": 156, "C66": 123, "C15": -14.4, "C25": -22.3, "C35": -31.7, "C46": 1.5}, "density_g_per_cm3": 3.56, "hydrostatic_bulk_modulus_GPa": 185, "bulk_modulus_bounds_GPa": [185, 191], "shear_modulus_bounds_GPa": [121, 125], "universal_anisotropy_index": 0.21, "bulk_over_shear_modulus": 1.53, "young_moduli_along_x_y_z_GPa": [334, 285, 233], "linear_compressibilities_along_x_y_z_per_TPa": [1.3, 1.99, 2.13], "longitudinal_sound_speed_km_per_s": 9.93, "transverse_sound_speed_km_per_s": 5.87, "mean_sound_speed_km_per_s": 6.5, "debye_temperature_K": 917, "minimum_lattice_thermal_conductivity_W_per_m_K": 2.7}, "measured": ["Measured: density 3.046 g/cm³ (AIII, monoclinic, single crystal, X-ray density, X-ray diffraction)."], "ground_state": {"method": "r²SCAN", "program": "dft", "energy_above_hull_meV_per_atom": 63, "magnetic_order": "none"}, "notes_on_the_results": {"notes": ["The remaining notes are on the crystal's structure and ground state.", "The crystal lies 63 meV per atom above another structure of this formula, a measured one (COD 8103663) in space group P2_1/c too but with its atoms arranged differently."]}, "run_times": {"this_property": ["r²SCAN relaxation in a fixed cell for the elastic constants, 9 runs (20 atoms, 108 k-points): from 7 s (1 step) to 19 s (5 steps) on 16 vCPUs (AMD EPYC), summing to 2.1 min."]}}